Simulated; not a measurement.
{"formula": "SrMg2CrH8", "space_group": "P-3m1", "property": "Bader charges", "method": {"name": "r²SCAN, with Bader's analysis of the density", "program": "our DFT code", "known_error": "In our tests on over 100 crystals, our DFT code's and VASP's mean charges of an element differed by 0.01 e in the median, and by about 0.3 e at most, in perchlorates, where our DFT code's match a calculation with all the electrons."}, "notes": ["Sites are numbered by element in the order of the structure's list, and are given only where an element's atoms differ by 0.05 e or more.", "A Bader charge is not an oxidation state: in a salt it's usually smaller, and in an alloy it also counts how the atoms share the space.", "Our own script averages the atoms' charges, and gives any maximum of the density on a bond between two like atoms of a non-metal or metalloid to those atoms.", "Electrons between the atoms, as in an electride, count as an atom's unless the density has a maximum there.", "The remaining notes are on the crystal's structure and ground state.", "r²SCAN can give a metal moments that are too large, or that the real one lacks, and can choose the wrong order.", "r²SCAN puts the magnetic metals Cr, Fe and Co too low in energy beside many of their compounds, so this crystal's energy above the hull may be too high."], "caution": "The crystal's structure or ground state is in some doubt; see the notes after the results.", "structure": {"cell": {"a": 4.626, "c": 6.593}, "sites": [["Sr", "1a", 0, 0, 0], ["Mg", "2d", "1/3", "2/3", 0.3716], ["Cr", "1b", 0, 0, 0.5], ["H", "2d", "1/3", "2/3", 0.0836], ["H", "6i", 0.169, 0.831, 0.6488]], "relaxed_in": "r²SCAN", "starting_structure": "a calculated one, made by putting other elements into a structure from the Materials Project or the Crystallography Open Database and relaxing it with the learned potential PET-OMat"}, "values": {"mean_charges_e": {"Sr": 1.55, "Mg": 1.66, "Cr": 0.75, "H": -0.7}, "charges_of_unlike_sites_e": {"H1": -0.79, "H2": -0.67}, "mean_basin_volumes_Å3": {"Sr": 19.1, "Mg": 5.8, "Cr": 11.1, "H": 10.1}}, "ground_state": {"method": "r²SCAN", "program": "our DFT code", "energy_above_hull_meV_per_atom": 37, "magnetic_order": "ferromagnetic", "kind_of_order_is_decided_in_this_method": false}, "notes_on_the_results": {"notes": ["The remaining notes are on the crystal's structure and ground state.", "The magnetic order is undecided, since the lowest states are too close to rank with confidence.", "The ground state's Fermi level lies about 0.7 eV above a gap of about 1.1 eV, with 1 electron between them for every 12 atoms."]}, "run_times": {"this_property": ["Our DFT code, r²SCAN single point with Bader charges (12 atoms, 1,152 k-points, spin-polarised): 19 s on 16 vCPUs (Intel Xeon)."]}}